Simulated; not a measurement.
{"material": "amorphous Al₀.₅Si₀.₅O₀.₃₉N₀.₉₁ on Si", "family": "amorphous insulators on silicon, germanium and other cubic channels", "design": {"channel": "Si", "host": "Si", "guest": "Al", "share": 0.5, "nitrogen": 0.7}, "what": "one periodic stack of amorphous Al₀.₅Si₀.₅O₀.₃₉N₀.₉₁ and Si(001), with two interfaces", "formula": "Al34N70O30Si122", "method": "A stack is periodic, with two abrupt interfaces on Si(001), and has no native oxide, interlayer, hydrogen or fixed charge. The insulator has just enough extra anions to take the electrons of the faces' cut bonds. The insulator was melted and quenched between the faces by the learned potential PET-MAD, with every mass set to 25 u, under restraints that keep the channel whole, its back bonds free of anions, the anions apart and the film unpolarised. Then r²SCAN relaxed it for up to about eight steps at one k-point, with the channel's inner planes held, and lined up the two sides by the potentials at their atoms. The insulator's edges are medians over 6 cells of the glass alone, which PET-MAD quenched and r²SCAN relaxed. They are from PBE0 with 1/ε∞ of exact exchange, in one snapshot of PET-MAD's zero-point and 300 K vibrations. The channel's edges are HSE06's at r²SCAN's lattice, with the valence edge raised as spin–orbit coupling raises r²SCAN's. The code is our DFT code, but for the channel's lattice and spin–orbit shift and the glass's ε∞, which are VASP's.", "check_against_measurements": {"summary": "This method failed its check, against internal photoemission from one group on 12 channels and photoemission from seven groups on silicon. Between channels, a change in the insulator's conduction edge over the channel's valence edge was 0.68 eV off (root mean square), where 0.5 was allowed and predicting no change gives 0.70. A change of insulator was 0.69 eV off for electrons, against 0.64, and 0.87 for holes, against 0.92. Without silica, both were about twice as far off as predicting no change. Against internal photoemission, the conduction edges of insulators other than silica lay 0.5 eV too low on silicon, on average, and 0.5 eV too high on germanium. Barriers for holes were 0.7 eV too high on average, and Al₂O₃'s and HfO₂'s on silicon 0.9 to 2.3 eV too high. Nine of the alloy channels weren't compared, SiGe among them. The channel's gap, which the barrier for electrons subtracts, is unchecked, as are the density, the permittivity and the bonds.", "properties": {}}, "caveats": ["The potential feels no long-range field, and it sets where the ions near the interface end up, and so the interface's dipole. Melting eight pairs again in r²SCAN moved their mean barriers by up to 0.7 eV, and the standard errors leave that out.", "A stack has a gap if r²SCAN gives it over 0.3 eV at its one k-point. The others are averaged in, and the mean is unsound if they are the majority.", "By our own rule, a cell is partly crystallised if its cations' strongest Bragg peak is over half a perfect crystal's. Glassy ones have 0.15 to 0.4 of it, and some lie between.", "The hybrid's gaps of these glasses can miss those of real films by about 2 eV either way. Silica's is 9.9 eV against a measured 8.9 (Afanas'ev and Stesmans, 2000)."], "against_photoemission": "This very pair wasn't compared. In the check's AlN on Si, the insulator's conduction edge over the channel's valence edge is 1.70 eV below one group's measured value, and the barrier for holes is 0.53 eV below what follows from that group's gap of the insulator. Nitrogen moves the valence edge, and this design may miss by another amount.", "this_stack": {"electron_barrier_ev": 2.658, "hole_barrier_ev": 1.135, "r2scan_gap_at_one_k_point_ev": 0.12}, "mean_of_all_stacks": {"electron_barrier_ev": 1.437, "hole_barrier_ev": 2.355, "percent_with_a_gap": 50.0}, "partly_crystallised": false, "strongest_bragg_peak_of_the_cations": 0.249, "mean_atom_of_the_channel_faces": {"bonds_to_insulator_anions": 1.812, "bonds_to_insulator_cations": 0.5, "bonds_along_the_face": 0.0, "share_with_under_four_bonds": 0.062}, "largest_force_left_ev_angstrom": 0.078, "quench_ps": 13.8, "structure_from_learned_potential": {"lattice_angstrom": [[10.88, 0.0, 0.0], [0.0, 10.88, 0.0], [0.0, 0.0, 33.416]], "sites_fractional": [["Si", 0.9982, 0.0209, 0.4057], ["Si", 0.2063, 0.2414, 0.4136], ["Si", 0.9957, 0.4942, 0.4064], ["Si", 0.2647, 0.76, 0.4021], ["Si", 0.4551, 0.9897, 0.4102], ["Si", 0.7959, 0.2646, 0.4166], ["Si", 0.5205, 0.5323, 0.3917], ["Si", 0.7315, 0.7239, 0.4072], ["Si", 0.1201, 0.375, 0.3647], ["Si", 0.3599, 0.1368, 0.3693], ["Si", 0.1121, 0.8722, 0.3668], ["Si", 0.3656, 0.6275, 0.3583], ["Si", 0.6316, 0.3607, 0.3722], ["Si", 0.8678, 0.1305, 0.3651], ["Si", 0.6225, 0.8845, 0.3712], ["Si", 0.8736, 0.621, 0.3658], ["Si", 0.9976, 0.25, 0.3246], ["Si", 0.2454, 0.0004, 0.3275], ["Si", 0.9953, 0.7479, 0.3253], ["Si", 0.2441, 0.4933, 0.3234], ["Si", 0.4984, 0.2481, 0.3284], ["Si", 0.7448, 0.9995, 0.3268], ["Si", 0.5065, 0.7575, 0.3254], ["Si", 0.7455, 0.4944, 0.3269], ["Si", 0.125, 0.125, 0.2849], ["Si", 0.375, 0.375, 0.2849], ["Si", 0.125, 0.625, 0.2849], ["Si", 0.375, 0.875, 0.2849], ["Si", 0.625, 0.125, 0.2849], ["Si", 0.875, 0.375, 0.2849], ["Si", 0.625, 0.625, 0.2849], ["Si", 0.875, 0.875, 0.2849], ["Si", 0.0, 0.0, 0.2442], ["Si", 0.25, 0.25, 0.2442], ["Si", 0.0, 0.5, 0.2442], ["Si", 0.25, 0.75, 0.2442], ["Si", 0.5, 0.0, 0.2442], ["Si", 0.75, 0.25, 0.2442], ["Si", 0.5, 0.5, 0.2442], ["Si", 0.75, 0.75, 0.2442], ["Si", 0.125, 0.375, 0.2035], ["Si", 0.375, 0.125, 0.2035], ["Si", 0.125, 0.875, 0.2035], ["Si", 0.375, 0.625, 0.2035], ["Si", 0.625, 0.375, 0.2035], ["Si", 0.875, 0.125, 0.2035], ["Si", 0.625, 0.875, 0.2035], ["Si", 0.875, 0.625, 0.2035], ["Si", 0.0, 0.25, 0.1628], ["Si", 0.25, 0.0, 0.1628], ["Si", 0.0, 0.75, 0.1628], ["Si", 0.25, 0.5, 0.1628], ["Si", 0.5, 0.25, 0.1628], ["Si", 0.75, 0.0, 0.1628], ["Si", 0.5, 0.75, 0.1628], ["Si", 0.75, 0.5, 0.1628], ["Si", 0.125, 0.125, 0.1221], ["Si", 0.375, 0.375, 0.1221], ["Si", 0.125, 0.625, 0.1221], ["Si", 0.375, 0.875, 0.1221], ["Si", 0.625, 0.125, 0.1221], ["Si", 0.875, 0.375, 0.1221], ["Si", 0.625, 0.625, 0.1221], ["Si", 0.875, 0.875, 0.1221], ["Si", 0.0042, 0.9974, 0.0803], ["Si", 0.2474, 0.2544, 0.0807], ["Si", 0.0003, 0.5013, 0.0767], ["Si", 0.2575, 0.7457, 0.0803], ["Si", 0.495, 0.0024, 0.0835], ["Si", 0.757, 0.2499, 0.0801], ["Si", 0.4994, 0.5009, 0.0836], ["Si", 0.7533, 0.7518, 0.0785], ["Si", 0.1312, 0.3744, 0.0349], ["Si", 0.3835, 0.1341, 0.0428], ["Si", 0.1496, 0.8866, 0.0408], ["Si", 0.3798, 0.6134, 0.0389], ["Si", 0.6357, 0.3943, 0.0442], ["Si", 0.8756, 0.1158, 0.0378], ["Si", 0.6155, 0.8832, 0.0422], ["Si", 0.8785, 0.6308, 0.0329], ["Si", 0.0208, 0.2237, 0.9967], ["Si", 0.2555, 0.0369, 0.9953], ["Si", 0.0367, 0.7563, 0.0001], ["Si", 0.2995, 0.4567, 0.9936], ["Si", 0.5237, 0.2556, 0.0063], ["Si", 0.709, 0.0235, 0.9968], ["Si", 0.509, 0.7415, 0.0013], ["Si", 0.7134, 0.5328, 0.9915], ["O", 0.9282, 0.4814, 0.574], ["N", 0.3448, 0.9986, 0.9537], ["Al", 0.2163, 0.4765, 0.8058], ["Al", 0.1074, 0.0386, 0.4719], ["N", 0.2058, 0.9134, 0.4992], ["O", 0.7776, 0.8574, 0.6075], ["N", 0.6421, 0.1662, 0.9821], ["N", 0.8402, 0.6868, 0.5334], ["N", 0.9419, 0.2502, 0.9515], ["N", 0.7206, 0.428, 0.9539], ["Si", 0.1966, 0.0835, 0.766], ["N", 0.9993, 0.7692, 0.6501], ["Al", 0.1352, 0.7631, 0.5204], ["Si", 0.2567, 0.036, 0.5298], ["Al", 0.2804, 0.7423, 0.7178], ["N", 0.5518, 0.5094, 0.7568], ["Al", 0.6135, 0.8818, 0.604], ["Al", 0.3208, 0.8129, 0.4726], ["N", 0.9039, 0.9591, 0.5304], ["N", 0.8007, 0.2256, 0.468], ["N", 0.4161, 0.0446, 0.537], ["N", 0.5548, 0.8461, 0.6535], ["Si", 0.3561, 0.3316, 0.5732], ["Si", 0.926, 0.6135, 0.909], ["N", 0.7423, 0.3642, 0.8007], ["N", 0.088, 0.5859, 0.5175], ["N", 0.164, 0.0308, 0.5715], ["N", 0.3935, 0.9877, 0.872], ["Si", 0.9513, 0.6403, 0.7867], ["O", 0.226, 0.6228, 0.8291], ["Si", 0.5122, 0.9948, 0.6591], ["Al", 0.1616, 0.1445, 0.6108], ["O", 0.3638, 0.0233, 0.6588], ["N", 0.2715, 0.354, 0.842], ["O", 0.4362, 0.6897, 0.7031], ["N", 0.8023, 0.8943, 0.7664], ["Al", 0.0157, 0.4564, 0.6159], ["Al", 0.813, 0.0686, 0.4916], ["N", 0.9871, 0.2797, 0.864], ["O", 0.8585, 0.0532, 0.8317], ["N", 0.3371, 0.7344, 0.7682], ["N", 0.1923, 0.102, 0.8913], ["O", 0.2195, 0.8797, 0.6995], ["Si", 0.7493, 0.9892, 0.8068], ["Al", 0.9621, 0.893, 0.7446], ["N", 0.2314, 0.3398, 0.4509], ["O", 0.5579, 0.8183, 0.9133], ["Si", 0.9946, 0.1013, 0.7019], ["O", 0.9608, 0.0106, 0.6102], ["Si", 0.8926, 0.3561, 0.4765], ["N", 0.4208, 0.3541, 0.9824], ["N", 0.8791, 0.992, 0.6952], ["N", 0.9323, 0.5084, 0.6639], ["N", 0.2458, 0.6825, 0.4456], ["N", 0.6941, 0.1054, 0.7769], ["O", 0.7864, 0.7176, 0.705], ["Si", 0.6841, 0.7775, 0.9406], ["N", 0.1877, 0.15, 0.5036], ["N", 0.2921, 0.445, 0.755], ["Si", 0.3448, 0.0817, 0.9099], ["Al", 0.5209, 0.8753, 0.861], ["N", 0.445, 0.307, 0.6963], ["Si", 0.4598, 0.1284, 0.5809], ["Al", 0.7175, 0.0224, 0.729], ["Si", 0.4679, 0.1722, 0.7234], ["N", 0.5946, 0.6423, 0.4159], ["O", 0.6519, 0.9264, 0.8372], ["Al", 0.4867, 0.6693, 0.7539], ["O", 0.5544, 0.7857, 0.5681], ["N", 0.5852, 0.6224, 0.5075], ["N", 0.3579, 0.874, 0.4197], ["N", 0.6327, 0.6665, 0.9748], ["Al", 0.8943, 0.9071, 0.6459], ["N", 0.1447, 0.5827, 0.6035], ["Al", 0.3596, 0.3205, 0.6508], ["Al", 0.02, 0.6581, 0.6933], ["N", 0.4816, 0.8352, 0.4921], ["Si", 0.2481, 0.9949, 0.8499], ["Si", 0.8831, 0.8916, 0.9346], ["O", 0.9919, 0.856, 0.9664], ["O", 0.6045, 0.7725, 0.757], ["N", 0.1324, 0.1058, 0.6681], ["Al", 0.9518, 0.3782, 0.9136], ["Si", 0.938, 0.5558, 0.533], ["Si", 0.5803, 0.2415, 0.8872], ["Si", 0.1935, 0.6362, 0.9345], ["N", 0.2087, 0.8526, 0.8357], ["N", 0.3116, 0.0988, 0.7323], ["N", 0.5285, 0.4087, 0.8879], ["Al", 0.5793, 0.7264, 0.4641], ["N", 0.5678, 0.064, 0.7021], ["Si", 0.023, 0.9681, 0.5685], ["O", 0.4921, 0.0508, 0.454], ["Si", 0.7398, 0.6165, 0.5018], ["Si", 0.5185, 0.9923, 0.4991], ["N", 0.4195, 0.2247, 0.9041], ["N", 0.0611, 0.0408, 0.7455], ["Si", 0.633, 0.2398, 0.7947], ["Al", 0.897, 0.8385, 0.4797], ["O", 0.0724, 0.2937, 0.6159], ["Al", 0.7593, 0.573, 0.6808], ["Al", 0.8924, 0.4059, 0.8315], ["Al", 0.4057, 0.8376, 0.9433], ["O", 0.2963, 0.7393, 0.9239], ["O", 0.0144, 0.4991, 0.8045], ["N", 0.2557, 0.382, 0.5381], ["N", 0.9322, 0.0157, 0.9096], ["Al", 0.2691, 0.5595, 0.6422], ["O", 0.1386, 0.6648, 0.9801], ["Si", 0.1803, 0.3046, 0.4977], ["N", 0.0057, 0.724, 0.7454], ["N", 0.8492, 0.4951, 0.8789], ["N", 0.2191, 0.3947, 0.672], ["Si", 0.5064, 0.6985, 0.6594], ["O", 0.0306, 0.758, 0.4742], ["O", 0.6199, 0.6008, 0.6566], ["Al", 0.7614, 0.2603, 0.9543], ["Si", 0.4773, 0.7209, 0.5331], ["O", 0.6644, 0.0138, 0.506], ["N", 0.7578, 0.7469, 0.4594], ["O", 0.9708, 0.7269, 0.8253], ["N", 0.7428, 0.9176, 0.959], ["O", 0.4908, 0.2688, 0.5619], ["N", 0.7308, 0.2343, 0.8984], ["N", 0.1187, 0.1108, 0.4215], ["N", 0.8371, 0.4894, 0.4977], ["Si", 0.9196, 0.405, 0.7053], ["N", 0.1322, 0.1222, 0.9788], ["Al", 0.4068, 0.3922, 0.9295], ["Al", 0.0616, 0.0993, 0.9294], ["N", 0.5541, 0.0448, 0.6104], ["Al", 0.152, 0.2264, 0.8516], ["N", 0.2725, 0.4961, 0.9433], ["O", 0.3654, 0.4342, 0.61], ["Al", 0.2256, 0.5494, 0.5481], ["N", 0.5412, 0.2256, 0.8381], ["Si", 0.0722, 0.7205, 0.6102], ["Si", 0.1939, 0.4763, 0.7158], ["N", 0.8267, 0.7417, 0.9182], ["N", 0.5078, 0.2613, 0.7639], ["O", 0.0482, 0.4551, 0.7299], ["N", 0.7932, 0.6166, 0.7797], ["N", 0.9624, 0.2546, 0.698], ["N", 0.9348, 0.9877, 0.4535], ["N", 0.3264, 0.2034, 0.6059], ["Si", 0.3152, 0.7479, 0.8166], ["Si", 0.449, 0.3947, 0.7427], ["N", 0.1922, 0.6186, 0.6925], ["N", 0.8977, 0.383, 0.4249], ["O", 0.4459, 0.7516, 0.8393], ["N", 0.3213, 0.6864, 0.5332], ["Al", 0.1006, 0.6117, 0.4603], ["Al", 0.8705, 0.136, 0.875], ["Si", 0.7476, 0.7472, 0.7523], ["Al", 0.8532, 0.8216, 0.5625], ["Si", 0.2522, 0.0198, 0.6902], ["Al", 0.6975, 0.4433, 0.8995], ["N", 0.0753, 0.6611, 0.8996], ["O", 0.9664, 0.5118, 0.9436], ["O", 0.3895, 0.6609, 0.6317], ["N", 0.7768, 0.4468, 0.7194], ["Al", 0.1067, 0.7282, 0.8515], ["N", 0.2065, 0.1053, 0.8146], ["Si", 0.712, 0.4804, 0.7653], ["N", 0.0429, 0.8049, 0.5686], ["Al", 0.101, 0.2783, 0.6683], ["Si", 0.4165, 0.3151, 0.8543], ["O", 0.0244, 0.3321, 0.4985]]}, "structure_after_r2scan": {"lattice_angstrom": [[10.88, 0.0, 0.0], [0.0, 10.88, 0.0], [0.0, 0.0, 33.416]], "sites_fractional": [["Si", 0.9987, 0.0188, 0.407], ["Si", 0.2079, 0.2384, 0.4152], ["Si", 0.9958, 0.495, 0.4082], ["Si", 0.2657, 0.7582, 0.4032], ["Si", 0.4549, 0.989, 0.4118], ["Si", 0.7974, 0.2639, 0.4178], ["Si", 0.5222, 0.5324, 0.3925], ["Si", 0.7336, 0.7223, 0.4089], ["Si", 0.121, 0.377, 0.3655], ["Si", 0.3613, 0.1351, 0.3688], ["Si", 0.1126, 0.8712, 0.3678], ["Si", 0.3661, 0.6268, 0.3589], ["Si", 0.6337, 0.36, 0.3732], ["Si", 0.8683, 0.1298, 0.3662], ["Si", 0.6222, 0.8838, 0.3714], ["Si", 0.8752, 0.6203, 0.3659], ["Si", 0.9988, 0.2498, 0.3257], ["Si", 0.2444, 0.9989, 0.3278], ["Si", 0.9965, 0.7482, 0.3254], ["Si", 0.2448, 0.4935, 0.3234], ["Si", 0.4994, 0.249, 0.3284], ["Si", 0.7456, 0.9998, 0.3268], ["Si", 0.5061, 0.7569, 0.3258], ["Si", 0.746, 0.4947, 0.3274], ["Si", 0.125, 0.125, 0.2849], ["Si", 0.375, 0.375, 0.2849], ["Si", 0.125, 0.625, 0.2849], ["Si", 0.375, 0.875, 0.2849], ["Si", 0.625, 0.125, 0.2849], ["Si", 0.875, 0.375, 0.2849], ["Si", 0.625, 0.625, 0.2849], ["Si", 0.875, 0.875, 0.2849], ["Si", 0.0, 0.0, 0.2442], ["Si", 0.25, 0.25, 0.2442], ["Si", 0.0, 0.5, 0.2442], ["Si", 0.25, 0.75, 0.2442], ["Si", 0.5, 0.0, 0.2442], ["Si", 0.75, 0.25, 0.2442], ["Si", 0.5, 0.5, 0.2442], ["Si", 0.75, 0.75, 0.2442], ["Si", 0.125, 0.375, 0.2035], ["Si", 0.375, 0.125, 0.2035], ["Si", 0.125, 0.875, 0.2035], ["Si", 0.375, 0.625, 0.2035], ["Si", 0.625, 0.375, 0.2035], ["Si", 0.875, 0.125, 0.2035], ["Si", 0.625, 0.875, 0.2035], ["Si", 0.875, 0.625, 0.2035], ["Si", 0.0, 0.25, 0.1628], ["Si", 0.25, 0.0, 0.1628], ["Si", 0.0, 0.75, 0.1628], ["Si", 0.25, 0.5, 0.1628], ["Si", 0.5, 0.25, 0.1628], ["Si", 0.75, 0.0, 0.1628], ["Si", 0.5, 0.75, 0.1628], ["Si", 0.75, 0.5, 0.1628], ["Si", 0.125, 0.125, 0.1221], ["Si", 0.375, 0.375, 0.1221], ["Si", 0.125, 0.625, 0.1221], ["Si", 0.375, 0.875, 0.1221], ["Si", 0.625, 0.125, 0.1221], ["Si", 0.875, 0.375, 0.1221], ["Si", 0.625, 0.625, 0.1221], ["Si", 0.875, 0.875, 0.1221], ["Si", 0.006, 0.995, 0.0807], ["Si", 0.2489, 0.2526, 0.0812], ["Si", 0.0018, 0.4989, 0.0771], ["Si", 0.2589, 0.7431, 0.0808], ["Si", 0.4972, 0.9995, 0.0837], ["Si", 0.7582, 0.2462, 0.0807], ["Si", 0.5007, 0.4981, 0.0838], ["Si", 0.7546, 0.7483, 0.079], ["Si", 0.1312, 0.3706, 0.0355], ["Si", 0.3824, 0.1297, 0.0439], ["Si", 0.1493, 0.8822, 0.0414], ["Si", 0.3805, 0.6111, 0.0395], ["Si", 0.6373, 0.3899, 0.0453], ["Si", 0.875, 0.1115, 0.0386], ["Si", 0.6159, 0.8765, 0.0434], ["Si", 0.8785, 0.6264, 0.0337], ["Si", 0.0205, 0.2184, 0.9978], ["Si", 0.2548, 0.0302, 0.9968], ["Si", 0.0375, 0.749, 0.0011], ["Si", 0.3006, 0.4508, 0.9948], ["Si", 0.5245, 0.2482, 0.0071], ["Si", 0.7098, 0.0161, 0.9985], ["Si", 0.5098, 0.736, 0.0023], ["Si", 0.7138, 0.5252, 0.9924], ["O", 0.9315, 0.4797, 0.5754], ["N", 0.3456, 0.9912, 0.956], ["Al", 0.2187, 0.467, 0.8068], ["Al", 0.11, 0.0351, 0.4729], ["N", 0.2078, 0.9116, 0.5005], ["O", 0.7783, 0.8518, 0.6088], ["N", 0.6423, 0.1592, 0.9843], ["N", 0.8429, 0.6842, 0.5346], ["N", 0.9416, 0.2441, 0.953], ["N", 0.7169, 0.4195, 0.9553], ["Si", 0.1977, 0.0716, 0.7675], ["N", 0.9995, 0.7623, 0.6516], ["Al", 0.1386, 0.7606, 0.5223], ["Si", 0.2579, 0.0338, 0.5311], ["Al", 0.2847, 0.7352, 0.7188], ["N", 0.5527, 0.5004, 0.7586], ["Al", 0.6139, 0.8769, 0.6052], ["Al", 0.3218, 0.81, 0.474], ["N", 0.906, 0.9558, 0.5318], ["N", 0.8058, 0.2228, 0.4692], ["N", 0.4177, 0.0415, 0.5383], ["N", 0.5554, 0.8405, 0.6548], ["Si", 0.3594, 0.3276, 0.5745], ["Si", 0.9258, 0.6052, 0.9103], ["N", 0.7411, 0.3556, 0.8029], ["N", 0.0905, 0.5838, 0.5187], ["N", 0.1647, 0.0285, 0.5727], ["N", 0.3928, 0.976, 0.8749], ["Si", 0.9501, 0.6312, 0.788], ["O", 0.227, 0.6123, 0.831], ["Si", 0.5153, 0.9898, 0.6606], ["Al", 0.1633, 0.1407, 0.6122], ["O", 0.3679, 0.0224, 0.6604], ["N", 0.2714, 0.3436, 0.8432], ["O", 0.4412, 0.6829, 0.7052], ["N", 0.8008, 0.8863, 0.7682], ["Al", 0.0165, 0.4517, 0.6176], ["Al", 0.8155, 0.0659, 0.4931], ["N", 0.9867, 0.2711, 0.8658], ["O", 0.8589, 0.0433, 0.8338], ["N", 0.3362, 0.7257, 0.7698], ["N", 0.1927, 0.0923, 0.893], ["O", 0.2262, 0.872, 0.6997], ["Si", 0.7493, 0.9814, 0.8086], ["Al", 0.9588, 0.8841, 0.745], ["N", 0.2354, 0.3352, 0.4522], ["O", 0.559, 0.8122, 0.9147], ["Si", 0.9974, 0.0935, 0.703], ["O", 0.9621, 0.0046, 0.612], ["Si", 0.8956, 0.3543, 0.4778], ["N", 0.4228, 0.3483, 0.9841], ["N", 0.8806, 0.9839, 0.6969], ["N", 0.9344, 0.5033, 0.6663], ["N", 0.2479, 0.68, 0.4466], ["N", 0.6959, 0.0978, 0.7788], ["O", 0.7752, 0.7097, 0.7084], ["Si", 0.6852, 0.7713, 0.9419], ["N", 0.1904, 0.1476, 0.5043], ["N", 0.2944, 0.4359, 0.7564], ["Si", 0.3444, 0.0731, 0.9118], ["Al", 0.521, 0.866, 0.8621], ["N", 0.4462, 0.2986, 0.6978], ["Si", 0.4621, 0.1238, 0.5823], ["Al", 0.7199, 0.0159, 0.7306], ["Si", 0.4692, 0.1637, 0.7249], ["N", 0.5962, 0.6425, 0.4171], ["O", 0.652, 0.92, 0.8394], ["Al", 0.4864, 0.6598, 0.7562], ["O", 0.5539, 0.7841, 0.5688], ["N", 0.587, 0.6217, 0.5085], ["N", 0.3575, 0.8736, 0.4203], ["N", 0.6346, 0.6604, 0.9766], ["Al", 0.8947, 0.9007, 0.6472], ["N", 0.1469, 0.5786, 0.6049], ["Al", 0.362, 0.3138, 0.6521], ["Al", 0.0235, 0.6498, 0.6944], ["N", 0.4827, 0.8341, 0.493], ["Si", 0.2476, 0.9845, 0.8519], ["Si", 0.8838, 0.8844, 0.9358], ["O", 0.9927, 0.8487, 0.9677], ["O", 0.6012, 0.7632, 0.7638], ["N", 0.1354, 0.0995, 0.6694], ["Al", 0.9529, 0.3709, 0.9144], ["Si", 0.9409, 0.5534, 0.5343], ["Si", 0.5802, 0.2336, 0.8886], ["Si", 0.1937, 0.6282, 0.9357], ["N", 0.2088, 0.8425, 0.8378], ["N", 0.313, 0.0902, 0.7342], ["N", 0.5296, 0.3995, 0.8893], ["Al", 0.5822, 0.7259, 0.4654], ["N", 0.5707, 0.0565, 0.7041], ["Si", 0.0242, 0.9652, 0.57], ["O", 0.491, 0.05, 0.4552], ["Si", 0.7418, 0.6142, 0.5033], ["Si", 0.5193, 0.9908, 0.5003], ["N", 0.4196, 0.2158, 0.9063], ["N", 0.0629, 0.0297, 0.7465], ["Si", 0.6332, 0.2309, 0.7963], ["Al", 0.8994, 0.8365, 0.4816], ["O", 0.0733, 0.2888, 0.6177], ["Al", 0.7591, 0.5654, 0.6833], ["Al", 0.8918, 0.3977, 0.8324], ["Al", 0.4064, 0.8328, 0.9428], ["O", 0.2961, 0.7321, 0.9261], ["O", 0.0127, 0.4896, 0.8057], ["N", 0.2588, 0.3794, 0.5395], ["N", 0.9315, 0.0099, 0.9117], ["Al", 0.2715, 0.5527, 0.6435], ["O", 0.1384, 0.6559, 0.9816], ["Si", 0.1836, 0.3024, 0.4993], ["N", 0.0025, 0.7145, 0.7463], ["N", 0.8494, 0.4864, 0.8805], ["N", 0.222, 0.3888, 0.6731], ["Si", 0.5094, 0.6921, 0.661], ["O", 0.0332, 0.7572, 0.476], ["O", 0.6224, 0.5938, 0.6575], ["Al", 0.7621, 0.2531, 0.9554], ["Si", 0.4776, 0.719, 0.5338], ["O", 0.6656, 0.0121, 0.5066], ["N", 0.7601, 0.7455, 0.4608], ["O", 0.9706, 0.717, 0.8267], ["N", 0.744, 0.9101, 0.9609], ["O", 0.4939, 0.2644, 0.5633], ["N", 0.7306, 0.2267, 0.9002], ["N", 0.1208, 0.1085, 0.4219], ["N", 0.8392, 0.4872, 0.4991], ["Si", 0.9224, 0.3976, 0.7072], ["N", 0.1315, 0.1162, 0.9807], ["Al", 0.4067, 0.3846, 0.9301], ["Al", 0.0612, 0.0931, 0.9308], ["N", 0.5566, 0.0405, 0.6118], ["Al", 0.151, 0.2163, 0.8527], ["N", 0.2735, 0.4885, 0.9446], ["O", 0.3689, 0.429, 0.6114], ["Al", 0.2273, 0.5468, 0.5496], ["N", 0.5411, 0.2143, 0.8397], ["Si", 0.0738, 0.7161, 0.6116], ["Si", 0.197, 0.4687, 0.7171], ["N", 0.8272, 0.7344, 0.92], ["N", 0.5086, 0.253, 0.7655], ["O", 0.0525, 0.444, 0.7315], ["N", 0.7918, 0.6078, 0.7824], ["N", 0.9644, 0.2467, 0.6995], ["N", 0.9378, 0.9861, 0.4548], ["N", 0.3286, 0.199, 0.6068], ["Si", 0.3152, 0.7384, 0.8183], ["Si", 0.4507, 0.3858, 0.744], ["N", 0.1952, 0.6114, 0.6941], ["N", 0.8997, 0.3819, 0.4262], ["O", 0.4449, 0.741, 0.8417], ["N", 0.3213, 0.6853, 0.5338], ["Al", 0.1022, 0.6125, 0.462], ["Al", 0.8699, 0.1285, 0.8764], ["Si", 0.7428, 0.7392, 0.7557], ["Al", 0.8556, 0.8184, 0.564], ["Si", 0.2555, 0.0134, 0.6914], ["Al", 0.6979, 0.435, 0.9004], ["N", 0.0752, 0.6532, 0.9014], ["O", 0.9634, 0.5036, 0.9453], ["O", 0.3912, 0.6552, 0.6339], ["N", 0.7799, 0.4389, 0.7219], ["Al", 0.1067, 0.7173, 0.8526], ["N", 0.2067, 0.0939, 0.8163], ["Si", 0.7119, 0.472, 0.7674], ["N", 0.0453, 0.8019, 0.5702], ["Al", 0.1032, 0.2723, 0.67], ["Si", 0.4156, 0.3027, 0.8551], ["O", 0.0285, 0.3321, 0.4994]]}, "definitions": "The barrier for holes is the channel's valence edge less the insulator's, and that for electrons is the insulator's conduction edge less the channel's. By our own rule, the glass's valence edge passes over one filled level for every 20 anions, which in oxides usually puts it 0.2 to 0.7 eV under the highest, and with nitrogen can put it further. Its conduction edge passes over up to as many empty levels that are spread over fewer than ten atoms.", "run_times": ["r²SCAN and HSE06 on the channel's crystal in our DFT code (8 atoms): 26 s on 16 vCPUs (Intel Xeon).", "melt, quench and vibrations of the glass with PET-MAD, 6 runs (133 atoms): 2,702 to 4,675 s each on 4 vCPUs (AMD EPYC).", "r²SCAN relaxation of the glass in our DFT code, 6 runs (133 atoms): 99 to 335 s each on 16 vCPUs (AMD EPYC, Intel Xeon).", "levels of the glass in our DFT code, once with HSE06 and twice with dielectric-dependent PBE0, 6 runs (133 atoms): 157 to 650 s each on 16 vCPUs (AMD EPYC, Intel Xeon).", "melt and quench of the insulator on the channel with PET-MAD, 10 runs (256 atoms): 1,063 to 1,541 s each on 16 vCPUs (AMD EPYC, Intel Xeon).", "r²SCAN relaxation of the stack in our DFT code, 10 runs (256 atoms): 133 to 268 s each on 16 vCPUs (Intel Xeon)."]}